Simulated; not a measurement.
{"formula": "Mg3Pd2PtIn3", "space_group": "P-62m", "property": "plasma frequency and Fermi velocity", "method": {"name": "r²SCAN", "program": "The DFT code and BoltzTraP2 26.3.1", "known_error": "In our tests on 28 metals, its plasma frequencies missed the measured ones by 13% in the median and were mostly too high, most of all in the magnets Fe and FeSn, at 1.7 and 2.6 times the measured."}, "notes": ["BoltzTraP2 interpolated the bands from 285 irreducible k-points. The sums over the Fermi surface are at 300 K, without spin–orbit coupling. The plasma frequency is Drude's, unscreened. All electrons are taken to have one mean free path λ, which isn't calculated. Correlations that make electrons heavier are left out."], "values": {"plasma_frequency_eV": 5.01, "rms_fermi_velocity_1e5_m_per_s": 7.62, "resistivity_times_mean_free_path_1e-16_ohm_m2": 16.3, "lowest_plasma_frequency_eV": 4.97, "highest_plasma_frequency_eV": 5.03, "resistivity_times_mean_free_path_along_best_axis_1e-16_ohm_m2": 15.1, "resistivity_times_mean_free_path_along_worst_axis_1e-16_ohm_m2": 16.9}, "structure": {"cell": {"a": 7.586, "c": 3.313}, "sites": [["Mg", "3f", 0.274, 0, 0], ["Pd", "2c", "1/3", "2/3", 0], ["Pt", "1b", 0, 0, 0.5], ["In", "3g", 0.6198, 0, 0.5]], "relaxed_in": "r²SCAN", "starting_structure": "a calculated one from the Alexandria database"}, "ground_state": {"method": "r²SCAN", "program": "dft", "energy_above_hull_meV_per_atom": 41, "magnetic_order": "none"}, "notes_on_the_results": {"notes": ["The plasma frequency is 5.03 eV in the ab plane and 4.97 along c, with a root mean square of 5.01. On their own k-mesh, these sums have 0.30 states per eV and atom at the Fermi level.", "The resistivity times λ is 16.9 × 10⁻¹⁶ Ω m² in the ab plane and 15.1 along c, with a harmonic mean of 16.3."]}, "run_times": {"this_property": ["r²SCAN single point with band energies (9 atoms, 324 k-points, bands at 56 k-points): 20 s on 4 vCPUs (AMD EPYC).", "r²SCAN single point with band energies, 4 runs (9 atoms, 324 k-points): from 11 s (bands at 132 k-points) to 23 s (bands at 320 k-points) on 16 vCPUs (AMD EPYC), summing to 75 s.", "BoltzTraP2, band interpolation and Boltzmann transport, 3 runs (9 atoms, 4 bands): from 9 s (56 irreducible k-points) to 9 s (285 irreducible k-points) on 4 vCPUs (AMD EPYC), summing to 27 s.", "Together these used 23 vCPU-minutes."]}}